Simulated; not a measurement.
{"formula": "Ca2SiSe4", "space_group": "Ama2", "property": "lattice thermal conductivity", "of": {"temperature_K": 300}, "method": {"name": "the phonons' Boltzmann equation with three-phonon, four-phonon and isotope scattering, and wave-like tunnelling between branches, on forces from r²SCAN+rVV10", "program": "The DFT code, phono3py 4.13 and FourPhonon 1.3, with our own scripts for the force constants", "known_error": "In our test of r²SCAN near 300 K on 7 crystals with such strongly damped phonons, it was typically a factor of 1.4 from the measured value, and mostly too low."}, "notes": ["The crystal is taken as perfectly ordered, and any mixing of its elements on one kind of site, as in a solid solution, would usually lower the conductivity, and greatly if their masses differ widely.", "The conductivity is a mean over directions, for the perfect lattice as it is at 0 K, whether or not that survives to this temperature.", "The force constants were fitted to the forces in 100 randomly displaced supercells, with Born charges found by perturbation theory with r²SCAN.", "The strongest bonds set the cubic forces' share, which says little of a loosely held atom.", "The carriers' medians are weighted by the heat that each mode carries, and that of the free path needn't be the product of the other two. These medians follow whichever modes still carry the heat, so more scattering can raise them.", "Branches are counted from the lowest at each wavevector.", "The phonons' mesh has 630 wavevectors, and a listed mode's share of the heat is that of all its equivalent wavevectors together. The modes nearest Γ also stand for the longer waves that the mesh misses, so their shares, and those of the lowest frequencies, depend on the mesh. The four-phonon rates are sampled at random, so the lifetime and share of a mode that is scattered mostly that way can be far off.", "Tunnelling between branches is in the conductivity, and is left out of the shares of the heat and of the medians.", "An element's sites are numbered in the order in which the structure lists them.", "Wavevectors q are in the reciprocal axes of the conventional cell. After ≡ comes the shortest equivalent one.", "The remaining notes are on the crystal's structure and ground state.", "The gap in r²SCAN+rVV10 is typically 20 to 30% too narrow, by our tests."], "caution": "Some of these results are doubtful; see the notes after them.", "structure": {"cell": {"a": 9.858, "b": 10.199, "c": 7.123}, "sites": [["Ca", "4a", 0, 0, 0], ["Ca", "4b", 0.25, 0.1943, 0.4416], ["Si", "4b", 0.25, 0.2704, 0.958], ["Se", "4b", 0.25, 0.0742, 0.802], ["Se", "4b", 0.25, 0.4324, 0.7368], ["Se", "8c", 0.0618, 0.2766, 0.1411]], "relaxed_in": "r²SCAN+rVV10", "starting_structure": "a calculated one from the Alexandria database"}, "values": {"conductivity_W_per_m_K": 0.53, "conductivity_by_axis_W_per_m_K": {"a": 0.49, "b": 0.51, "c": 0.59}, "isotopically_pure_conductivity_W_per_m_K": 0.55, "conductivity_in_100_nm_grains_W_per_m_K": 0.5, "conductivity_by_axis_within_one_100_nm_grain_W_per_m_K": {"a": 0.46, "b": 0.49, "c": 0.55}, "frequency_below_which_heat_is_carried_in_100_nm_grains_cm-1": {"50%": 59, "90%": 226}, "percent_of_heat_by_the_lowest_three_branches_in_100_nm_grains": 43, "lattice_thermal_diffusivity_mm2_per_s": 0.35, "isochoric_heat_capacity_MJ_per_m3_K": 1.5, "heat_carriers": {"median_free_path_nm": 1.7, "median_speed_km_per_s": 1.5, "median_lifetime_ps": 1.4, "percent_of_heat_capacity_that_carries_half_the_heat": 2.2}, "frequency_below_which_heat_is_carried_cm-1": {"50%": 49, "90%": 186}, "percent_of_heat_by_frequency_cm-1": {"0 to 50": 50, "50 to 100": 25, "100 to 150": 9, "150 to 200": 6, "200 to 250": 3, "250 to 300": 0, "300 to 350": 0, "350 to 400": 0, "400 to 450": 7}, "percent_of_heat_by_branch": {"1": 13, "2": 25, "3": 10, "4": 6, "5": 4, "6": 3, "7 to 42": 39}, "modes_that_carry_the_most_heat": [{"branch": 2, "at": "q = (1/7, 0, 0)", "equivalent_wavevectors": 2, "frequency_cm-1": 11, "speed_km_per_s": 2.4, "lifetime_ps": 36, "percent_of_heat": 3.9}, {"branch": 2, "at": "q = (0, 1/5, 1/9)", "equivalent_wavevectors": 4, "frequency_cm-1": 20, "speed_km_per_s": 2.4, "lifetime_ps": 12, "percent_of_heat": 3.1}, {"branch": 3, "at": "q = (0, 0, 1/9)", "equivalent_wavevectors": 2, "frequency_cm-1": 23, "speed_km_per_s": 4.3, "lifetime_ps": 7.4, "percent_of_heat": 3.0}, {"branch": 2, "at": "q = (1/7, 1/5, 1/9)", "equivalent_wavevectors": 8, "frequency_cm-1": 23, "speed_km_per_s": 2.3, "lifetime_ps": 7.4, "percent_of_heat": 2.9}, {"branch": 1, "at": "q = (0, 0, 1/9)", "equivalent_wavevectors": 2, "frequency_cm-1": 12, "speed_km_per_s": 2.2, "lifetime_ps": 24, "percent_of_heat": 2.6}, {"branch": 2, "at": "q = (0, 1/5, 0)", "equivalent_wavevectors": 2, "frequency_cm-1": 15, "speed_km_per_s": 2.3, "lifetime_ps": 13, "percent_of_heat": 2.0}, {"branch": 2, "at": "q = (0, 0, 1/9)", "equivalent_wavevectors": 2, "frequency_cm-1": 12, "speed_km_per_s": 2.3, "lifetime_ps": 18, "percent_of_heat": 2.0}, {"branch": 3, "at": "q = (1/7, 0, 1/9)", "equivalent_wavevectors": 4, "frequency_cm-1": 30, "speed_km_per_s": 4.0, "lifetime_ps": 2.8, "percent_of_heat": 1.6}], "heat_capacity_weighted_anharmonic_linewidth_percent_of_frequency": 7.8, "cubic_forces_at_classical_thermal_displacements_percent_of_harmonic": 18, "four_phonon_percent_of_heat_carrying_phonons_scattering": 20, "tunnelling_percent_of_conductivity": 46}, "ground_state": {"method": "r²SCAN+rVV10", "program": "dft", "energy_above_hull_meV_per_atom": 26, "magnetic_order": "none"}, "notes_on_the_results": {"notes": ["The conductivity would be 24% higher without four-phonon scattering, and unchanged in the relaxation-time approximation.", "Our own correction for the longest sound waves, which phono3py's mesh samples poorly, gives 6% of the conductivity.", "The grains' walls are taken to scatter every phonon. The conductivity in grains includes 0.24 W/(m K) of tunnelling, which was calculated again with the walls' scattering added to the modes' widths. The values by axis within one grain include tunnelling.", "Tunnelling isn't calculated again for the mean values without four-phonon scattering and with one isotope of each element, but is held at 0.24 W/(m K).", "By the fitted force constants, the lowest optical mode at Γ is 33 cm⁻¹, with 60% of its kinetic energy on Se (58% on Se3) and 40% on Ca (37% on Ca2); and the lowest mode of the waves that double the cell, at the zone-boundary point q = (0, 0, 1) ≡ (0, 1, 0), is 16 cm⁻¹, with 53% of its kinetic energy on Se (52% on Se3) and 47% on Ca (40% on Ca2). Under 40 cm⁻¹ the fit can be off by tens of cm⁻¹, and can hide a weak instability. A mode can be low because its atoms are heavy, so these shares needn't show which atom is held most loosely.", "At 300 K its phonons are strongly damped. Heat then also shifts their frequencies, which is left out, and can change the value by a third or more.", "In its harmonic spectrum, by frozen waves, a mode at Γ or on the zone's boundary is too soft, beside the calculation's noise, to be sure of its frequency or that it's real.", "The remaining notes are on the crystal's structure and ground state.", "Another structure of this formula, one from the Materials Project in space group Pnma, lies 17 meV per atom below the crystal."]}, "run_times": {"this_property": ["Drawing of randomly displaced supercells: 2 s on 4 vCPUs (AMD EPYC).", "r²SCAN+rVV10 single point, 104 runs: from 8 s (42 atoms, 2×2×2 k-mesh) to 55 s (70 atoms, 6 k-points) on 16 vCPUs, summing to 47 min.", "r²SCAN DFPT permittivity and Born charges with their ground state (14 atoms, 48 k-points, further k-points of its own for the field's response): 29 s on 16 vCPUs (Intel Xeon).", "phono3py and FourPhonon, phonon Boltzmann transport with three-phonon scattering and randomly sampled four-phonon processes, after a fit of force constants to given forces (14 atoms, 630 three-phonon q-points): 4.0 min on 16 vCPUs (AMD EPYC).", "Together these used 14 vCPU-hours."]}}